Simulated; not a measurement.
{"formula": "SrAg3Ni4O12", "space_group": "Im-3", "property": "plasma frequency and Fermi velocity", "method": {"name": "r²SCAN+U (U = 2.4 eV on Ni)", "program": "The DFT code and BoltzTraP2 26.3.1", "known_error": "In our tests on 28 metals, its plasma frequencies missed the measured ones by 13% in the median and were mostly too high, most of all in the magnets Fe and FeSn, at 1.7 and 2.6 times the measured."}, "notes": ["BoltzTraP2 interpolated the bands from 1087 irreducible k-points. The sums over the Fermi surface are at 300 K, without spin–orbit coupling. The plasma frequency is Drude's, unscreened. All electrons are taken to have one mean free path λ, which isn't calculated. Correlations that make electrons heavier are left out.", "These figures depend on the U, and this method can leave a real Mott insulator metallic.", "These are the figures of the magnetic order that is given, and can change much with that order.", "The remaining notes are on the crystal's structure and ground state.", "r²SCAN+U can choose the wrong magnetic order, or give one to a crystal that really has none."], "caution": "The crystal's structure or ground state is in some doubt; see the notes after the results.", "structure": {"cell": {"a": 7.407}, "sites": [["Ag", "6b", 0, 0.5, 0.5], ["Sr", "2a", 0, 0, 0], ["Ni", "8c", 0.25, 0.25, 0.25], ["O", "24g", 0, 0.1856, 0.3025]], "relaxed_in": "r²SCAN+U (U = 2.4 eV on Ni)", "starting_structure": "a calculated one from the Open Quantum Materials Database"}, "values": {"plasma_frequency_eV": 2.36, "rms_fermi_velocity_1e5_m_per_s": 2.78, "resistivity_times_mean_free_path_1e-16_ohm_m2": 31.8, "spin_polarisation_of_current_percent": 100}, "ground_state": {"method": "r²SCAN+U", "program": "dft", "energy_above_hull_meV_per_atom": 54, "magnetic_order": "ferromagnetic"}, "notes_on_the_results": {"notes": ["The mean plasma frequency is 2.36 eV for the majority spin and 0.01 eV for the minority spin, which add in squares. In these sums the two spins have 0.28 and 0.00 states per eV and atom. With one relaxation time, the current's spin polarisation is 100%, in favour of the majority spin.", "The remaining notes are on the crystal's structure and ground state.", "The crystal comes out as a metal with its U, which suits insulators: a U favours moments, and an order of charges or orbitals that would open a gap can be missed."]}, "run_times": {"this_property": ["r²SCAN+U single point with band energies, 12 runs (20 atoms, 8×8×8 k-mesh, spin-polarised): from 22 s (bands at 35 k-points) to 89 s (bands at 320 k-points) on 16 vCPUs (Intel Xeon), summing to 11 min.", "BoltzTraP2, band interpolation and Boltzmann transport, 5 runs (20 atoms, 15 bands): from 5 s (396 irreducible k-points) to 18 s (1,087 irreducible k-points) on 4 vCPUs (AMD EPYC), summing to 41 s.", "Together these used 3.0 vCPU-hours."]}}